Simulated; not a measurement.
{"material": "amorphous Si₈₁Zr₁₀B₉ oxynitride with 16% N", "nominal_atomic_percent": {"B": 3.2, "N": 10.31, "O": 54.11, "Si": 28.82, "Zr": 3.56}, "how_its_cells_were_made": "The learned potential PET-MAD-S 1.6 cooled 6 melts of about 103 atoms (starting temperature 4000 to 4500 K) at 110 to 120 K/ps, with its pressure corrected to DFT's, to 45% of their starting temperature, and then to 300 K in a few ps. VASP, in r²SCAN+rVV10 without spin, then relaxed each glass's atoms and volume at 0 K. Springs kept the hot anions from pairing. So fast a quench leaves more disorder than a real glass has, and the composition may really crystallise or unmix.", "caution": "Some of these results are doubtful; see the notes after them.", "cells": 6, "density": {"method": "The volume that VASP's r²SCAN+rVV10 gave after the learned potential's quench.", "known_error": "It was 4% from the measured density (root mean square) in 45 oxide glasses and dense films.", "g_per_cm3": 2.56}, "thermal_conductivity": {"method": "Calculated by the harmonic theory of Allen and Feldman, in r²SCAN+rVV10 without spin, by our plane-wave PAW DFT code. That relaxed each cell's atoms again at its volume, to 0.003 eV/Å, and found its force constants by perturbation theory, at 500 eV and Γ. They were interpolated to 4×4×4 wavevectors, with the long-ranged forces of the Born charges. A mode's diffusivity sums its couplings to the others by the heat flux, and we gave that sum's delta function a Gaussian's standard deviation of 1.5 to 1.6 meV, which is four spacings of the lower half of the modes. The modes have Bose–Einstein statistics, and the structure is frozen at every temperature. Anharmonicity, the long free paths of sound waves, any electrons' heat and a film's interfaces are left out.", "known_error": "It usually reads low, and it failed its check on films. For about 55 bulk oxide glasses at room temperature, it gave a median 0.8 of the measured value, and 0.65 to 1.1 for eight in ten. About a quarter of those were measured as diffusivities, which we multiplied by our own heat capacities. For 19 oxide and nitride films the median was 0.8 too, but that range was 0.5 to 1.6, and it predicted the changes between one laboratory's films no better than assuming none. In–Zn and In–Ga–Zn oxides read 0.45 to 0.75, and no oxide of Hf or Zr could be checked. Other temperatures are nearly unchecked, and the cold values can be much lower still, as Si₃N₄'s was at 100 K.", "numerical_tests": "In tests on three to fourteen oxide cells each, other k-points, a higher cutoff or HSE06 moved the value at 300 K by under 2%. Twice the atoms moved Al₂O₃'s by 2%, and SiO₂'s by −1 ± 8%. VASP's force constants, with our own sum, agreed within 3% in two cells.", "at_300_k_w_per_m_k": 0.828, "its_standard_error_over_the_cells": 0.03, "by_cell_at_300_k_w_per_m_k": {"1": 0.75, "2": 0.927, "3": 0.869, "4": 0.809, "5": 0.844, "6": 0.769}, "thermal_diffusivity_at_300_k_mm2_per_s": 0.477, "by_temperature_w_per_m_k": {"100 K": 0.4, "150 K": 0.563, "200 K": 0.679, "250 K": 0.764, "300 K": 0.828, "400 K": 0.917, "500 K": 0.973, "600 K": 1.01}}, "minimum_thermal_conductivity": {"method": "Cahill and Pohl's formula, for comparison, with the speeds of sound from Voigt's averages of VASP's r²SCAN+rVV10 elastic constants. For those a learned potential proposed how the ions follow a strain.", "known_error": "For about 75 oxides and nitrides, the value at 300 K was a median 1.0 times the measured one, and 0.7 to 1.6 for eight in ten. Such cells' Young's moduli average about a fifth under the measured ones, so the speeds are probably a tenth low.", "longitudinal_and_transverse_speeds_km_per_s": [6.24, 3.6], "at_300_k_w_per_m_k": 1.1, "at_high_temperature_w_per_m_k": 1.3}, "thermodynamics": {"method": "Our harmonic sums over the same r²SCAN+rVV10 modes of our DFT code, at constant volume.", "known_error": "They weren't checked against measurements. They leave out anharmonicity, expansion, the glass transition and the configurational entropy.", "heat_capacity_j_per_g_k": {"100 K": 0.236, "150 K": 0.375, "200 K": 0.494, "250 K": 0.595, "300 K": 0.679, "400 K": 0.808, "500 K": 0.896, "600 K": 0.956}, "vibrational_entropy_at_300_k_j_per_k_and_mole_of_atoms": 13.8, "zero_point_energy_mev_per_atom": 104.0}, "vibrations": {"method": "Our sums over the same harmonic r²SCAN+rVV10 modes and Allen–Feldman diffusivities of our DFT code, with the cells pooled. A participation ratio is 1 where all atoms share a mode's energy equally.", "known_error": "They weren't checked against measurements. In four cells of various glasses, VASP's wavenumbers agreed within about 5 cm⁻¹ (root mean square). So small a cell describes the lowest band poorly, and overstates a localised mode's participation ratio.", "columns": ["per cent of the modes", "their mean diffusivity in mm²/s", "per cent of the conductivity at 300 K", "their mean participation ratio at Γ", "per cent of the infrared intensity at Γ, by the Born charges of every cell"], "by_wavenumber_per_cm": {"0 to 100": [5.4, 0.883, 16.6, 0.36, 0.1], "100 to 200": [11.5, 0.689, 26.8, 0.43, 0.5], "200 to 300": [12.0, 0.548, 20.7, 0.43, 1.5], "300 to 400": [13.1, 0.421, 15.5, 0.46, 4.5], "400 to 500": [11.0, 0.328, 8.9, 0.42, 8.4], "500 to 600": [6.8, 0.254, 3.5, 0.34, 4.2], "600 to 700": [6.0, 0.258, 2.6, 0.28, 4.0], "700 to 800": [6.6, 0.253, 2.2, 0.27, 6.1], "800 to 900": [6.0, 0.151, 1.0, 0.19, 10.0], "900 to 1000": [5.4, 0.133, 0.6, 0.13, 16.7], "1000 to 1100": [7.2, 0.207, 0.9, 0.18, 23.4], "1100 to 1200": [5.3, 0.258, 0.6, 0.17, 10.6], "1200 to 1300": [2.1, 0.116, 0.1, 0.08, 2.8], "1300 to 1400": [1.0, 0.105, 0.0, 0.04, 4.0], "1400 to 1500": [0.5, 0.119, 0.0, 0.03, 1.7], "1800 to 1900": [0.1, 0.036, 0.0, 0.02, 0.5], "1900 to 2000": [0.1, 0.022, 0.0, 0.02, 0.7], "2000 to 2100": [0.1, 0.05, 0.0, 0.02, 0.4]}}, "dielectric_response": {"method": "Perturbation theory in r²SCAN+rVV10 by our DFT code, on a shifted 2×2×2 mesh, with the ions' part from the harmonic modes at Γ. One soft mode can dominate that part in a cell, so these are medians over every cell.", "known_error": "These weren't themselves checked against measurements. In 356 oxide cells both constants were a median 2% above those of a method in VASP, whose static constant erred by about 25% against measured oxides. That one was 1.6 to 1.8 times too high for five of nine films with much La or Zr, and only 0.4 to 0.6 of the four highest measured constants, those of Nb₂O₅, SrTa₂O₆, LaLuO₃ and a bismuth borate.", "electronic_dielectric_constant": 2.55, "static_dielectric_constant": 5.15, "mean_born_charges_e": {"B": 2.11, "N": -2.06, "O": -1.75, "Si": 3.25, "Zr": 4.24}}, "notes_on_the_results": {"caution": ["In these cells, as last relaxed in r²SCAN+rVV10 by our DFT code, boron has only two neighbours within 2 Å at 4 of 20 sites. The learned potential's fast quench often leaves such atoms, which a real glass needn't have. In r²SCAN+rVV10, cells with them typically have a harmonic mode at 1,800 to 2,100 cm⁻¹, which cells without them lack."]}, "run_times": ["r²SCAN+rVV10 relaxation, perturbation theory with a field and Allen–Feldman sums in our DFT code, 6 runs (101 to 104 atoms): 447 to 510 s each on 16 vCPUs (AMD EPYC)."]}